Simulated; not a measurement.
{"formula": "Pd4Pt2Ag", "space_group": "R-3m", "property": "magnetic moments under pressure", "method": {"name": "r²SCAN, from cells of slightly less and more volume with the shape and atoms relaxed, at 0 K", "program": "dft", "known_error": "In our tests of r²SCAN on three strongly magnetic metals, the net moment's fall with pressure was within 12% of the measured one in two of them, but three times too small in YFe₂, and in 29 crystals whose d ln m/d ln V was 1 or more, another meta-GGA found no magnetic order in half, and typically differed by a factor of two in the rest."}, "notes": ["The values leave out spin–orbit coupling."], "caution": "The crystal's structure or ground state is in some doubt; see the notes after the results.", "values": {"log_moment_slope_with_log_volume": 5.62, "hydrostatic_bulk_modulus_GPa": 189}, "structure": {"cell": {"a": 2.774, "c": 48.192}, "sites": [["Pd", "6c", 0, 0, 0.1435], ["Pd", "6c", 0, 0, 0.2847], ["Pt", "6c", 0, 0, 0.4295], ["Ag", "3a", 0, 0, 0]], "relaxed_in": "r²SCAN", "starting_structure": "a calculated one from the Alexandria database"}, "ground_state": {"method": "r²SCAN", "program": "dft", "energy_above_hull_meV_per_atom": 22, "magnetic_order": "ferromagnetic", "kind_of_order_is_decided_in_this_method": false}, "notes_on_the_results": {"notes": ["With 2% less and more volume (steps of 0.02 in ln V), and the shape and atoms relaxed, in the same magnetic order, the pressure changes by +3.99 and −3.58 GPa, which is a bulk modulus of 189 GPa. Each 1% of volume changes a by 0.33% and c by 0.34%.", "The integral of the spin density's size, which is 0.28 μB per atom, changes by −12.68% when squeezed and by +9.79% when stretched, so d ln m/d ln V is 5.62. The net moment changes by −0.221 and +0.170 μB per formula unit.", "The remaining notes are on the crystal's structure and ground state.", "The magnetic order is undecided, since the lowest states are too close to rank with confidence. DFT often gives a metal weak moments that the real one lacks, so this one's may not be real.", "Spin–orbit coupling takes the ground state's largest spin moment from 0.46 to 0.21 μB."]}, "run_times": {"this_property": ["r²SCAN relaxation in a fixed cell, 5 runs (7 atoms, 841 k-points, spin-polarised): from 9 s to 33 s (both of those: 3 steps) on 16 vCPUs, summing to 85 s."]}}